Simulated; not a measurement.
{"material": "amorphous Ca₀.₉Al₀.₁O₀.₉N₀.₁ on GaN", "family": "amorphous insulators on GaN and silicon carbide", "design": {"channel": "GaN", "host": "Ca", "guest": "Al", "share": 0.1, "nitrogen": 0.1}, "what": "one periodic stack of amorphous Ca₀.₉Al₀.₁O₀.₉N₀.₁ and GaN(0001), with two interfaces", "formula": "Al6Ca54Ga120H18N126O63", "method": "Quenched from the melt with the learned potential PET-MAD, and partly relaxed in r²SCAN with the channel's inner planes held. The barriers use this stack's line-up, HSE06 edges for the channel, and dielectric-dependent PBE0 edges for the vibrating glass. The channel is two mirrored halves, whose backs are capped with hydrogen and face each other across a gap.", "check_against_measurements": {"summary": "Barriers for holes were compared with 18 photoemission values from three groups, mostly of simple oxides on GaN. A change of insulator within one group's values was 0.63 eV off, against 1.03 eV for predicting no change, but among the metal oxides alone it was hardly better than predicting no change. Barriers for electrons failed the same check (1.6 eV off, no better than no change), and oxynitrides, the interface's own dipole and the other properties are unchecked.", "properties": {"barrier for holes": {"bar": "missed, with an error in a change of 0.63 eV, where 0.5 was allowed and predicting no change gives 1.03", "least_change_taken_as_resolved": "0.65 eV"}}, "failed": {"barrier for electrons": "an error in a change of 1.63 eV, against a bar of 0.50 and 1.60 for predicting no change"}}, "known_limit": "Against 12 measured cases on GaN and SiC, ten of this method's conduction edges were within about 0.8 eV, as often high as low. MgO's was about 3 eV too low, and that of an oxide of Al and Ti 1.5 eV too high. So a change in the barrier for electrons between insulators was no better than predicting none.", "caveats": ["By our own rule, a cell is partly crystallised if its cations' strongest Bragg peak is over half a perfect crystal's. Glassy ones have 0.15 to 0.4 of it, and some lie between.", "The hybrid's gaps of these glasses can miss those of real films by about 2 eV either way. Silica's is 9.9 eV against a measured 8.9 (Afanas'ev and Stesmans, 2000), and MgO's barriers on GaN are 2.3 eV for holes and 0.1 for electrons, against a measured 1.2 and 2.8 (Supardan and colleagues, 2019)."], "quench_ps": 13.8, "partly_crystallised": false, "strongest_bragg_peak_of_the_cations": 0.274, "barriers_ev": {"electrons": 0.924, "holes": -0.699}, "r2scan_gap_at_one_k_point_ev": 1.199, "largest_force_left_ev_angstrom": 0.408, "structure_from_learned_potential": {"lattice_angstrom": [[9.567, 5.524, 0.0], [-9.567, 5.524, 0.0], [0.0, 0.0, 55.682]], "sites_fractional": [["Ga", 0.982, 0.4785, 0.5047], ["Ga", 0.1602, 0.8443, 0.5046], ["Ga", 0.0174, 0.002, 0.5013], ["Ga", 0.169, 0.3364, 0.5039], ["Ga", 0.3305, 0.6742, 0.506], ["Ga", 0.315, 0.142, 0.5039], ["Ga", 0.494, 0.4915, 0.5061], ["Ga", 0.6794, 0.8249, 0.5064], ["Ga", 0.502, 0.9984, 0.5038], ["Ga", 0.6619, 0.3296, 0.4955], ["Ga", 0.8413, 0.6625, 0.5073], ["Ga", 0.8357, 0.1562, 0.5042], ["N", 0.1549, 0.6637, 0.4952], ["N", 0.3357, 0.9915, 0.4908], ["N", 0.1711, 0.1741, 0.4906], ["N", 0.3349, 0.5065, 0.4936], ["N", 0.5086, 0.8323, 0.4943], ["N", 0.4875, 0.3196, 0.4936], ["N", 0.6665, 0.6533, 0.4939], ["N", 0.8406, 0.9928, 0.4926], ["N", 0.6702, 0.1646, 0.4919], ["N", 0.8297, 0.4955, 0.4912], ["N", 0.9943, 0.8278, 0.4908], ["N", 0.9987, 0.3251, 0.4919], ["Ga", 0.1652, 0.6668, 0.4586], ["Ga", 0.3335, 0.9986, 0.4566], ["Ga", 0.1668, 0.1681, 0.4563], ["Ga", 0.3337, 0.5016, 0.4581], ["Ga", 0.5014, 0.8322, 0.4584], ["Ga", 0.4954, 0.3322, 0.4569], ["Ga", 0.6674, 0.665, 0.4586], ["Ga", 0.8337, 0.9981, 0.4575], ["Ga", 0.6672, 0.1638, 0.4564], ["Ga", 0.836, 0.503, 0.4564], ["Ga", 0.999, 0.8319, 0.4566], ["Ga", 0.0001, 0.3323, 0.4572], ["N", 0.0, 0.5, 0.4458], ["N", 0.1667, 0.8333, 0.4458], ["N", 0.0, 0.0, 0.4458], ["N", 0.1667, 0.3333, 0.4458], ["N", 0.3333, 0.6667, 0.4458], ["N", 0.3333, 0.1667, 0.4458], ["N", 0.5, 0.5, 0.4458], ["N", 0.6667, 0.8333, 0.4458], ["N", 0.5, 0.0, 0.4458], ["N", 0.6667, 0.3333, 0.4458], ["N", 0.8333, 0.6667, 0.4458], ["N", 0.8333, 0.1667, 0.4458], ["Ga", 0.0, 0.5, 0.4106], ["Ga", 0.1667, 0.8333, 0.4106], ["Ga", 0.0, 0.0, 0.4106], ["Ga", 0.1667, 0.3333, 0.4106], ["Ga", 0.3333, 0.6667, 0.4106], ["Ga", 0.3333, 0.1667, 0.4106], ["Ga", 0.5, 0.5, 0.4106], ["Ga", 0.6667, 0.8333, 0.4106], ["Ga", 0.5, 0.0, 0.4106], ["Ga", 0.6667, 0.3333, 0.4106], ["Ga", 0.8333, 0.6667, 0.4106], ["Ga", 0.8333, 0.1667, 0.4106], ["N", 0.1667, 0.6667, 0.3991], ["N", 0.3333, 1.0, 0.3991], ["N", 0.1667, 0.1667, 0.3991], ["N", 0.3333, 0.5, 0.3991], ["N", 0.5, 0.8333, 0.3991], ["N", 0.5, 0.3333, 0.3991], ["N", 0.6667, 0.6667, 0.3991], ["N", 0.8333, 1.0, 0.3991], ["N", 0.6667, 0.1667, 0.3991], ["N", 0.8333, 0.5, 0.3991], ["N", 0.0, 0.8333, 0.3991], ["N", 1.0, 0.3333, 0.3991], ["Ga", 0.1667, 0.6667, 0.364], ["Ga", 0.3333, 1.0, 0.364], ["Ga", 0.1667, 0.1667, 0.364], ["Ga", 0.3333, 0.5, 0.364], ["Ga", 0.5, 0.8333, 0.364], ["Ga", 0.5, 0.3333, 0.364], ["Ga", 0.6667, 0.6667, 0.364], ["Ga", 0.8333, 1.0, 0.364], ["Ga", 0.6667, 0.1667, 0.364], ["Ga", 0.8333, 0.5, 0.364], ["Ga", 0.0, 0.8333, 0.364], ["Ga", 1.0, 0.3333, 0.364], ["N", 0.0, 0.5, 0.3525], ["N", 0.1667, 0.8333, 0.3525], ["N", 0.0, 0.0, 0.3525], ["N", 0.1667, 0.3333, 0.3525], ["N", 0.3333, 0.6667, 0.3525], ["N", 0.3333, 0.1667, 0.3525], ["N", 0.5, 0.5, 0.3525], ["N", 0.6667, 0.8333, 0.3525], ["N", 0.5, 0.0, 0.3525], ["N", 0.6667, 0.3333, 0.3525], ["N", 0.8333, 0.6667, 0.3525], ["N", 0.8333, 0.1667, 0.3525], ["Ga", 0.0, 0.5, 0.3173], ["Ga", 0.1667, 0.8333, 0.3173], ["Ga", 0.0, 0.0, 0.3173], ["Ga", 0.1667, 0.3333, 0.3173], ["Ga", 0.3333, 0.6667, 0.3173], ["Ga", 0.3333, 0.1667, 0.3173], ["Ga", 0.5, 0.5, 0.3173], ["Ga", 0.6667, 0.8333, 0.3173], ["Ga", 0.5, 0.0, 0.3173], ["Ga", 0.6667, 0.3333, 0.3173], ["Ga", 0.8333, 0.6667, 0.3173], ["Ga", 0.8333, 0.1667, 0.3173], ["N", 0.1667, 0.6667, 0.3058], ["N", 0.3333, 1.0, 0.3058], ["N", 0.1667, 0.1667, 0.3058], ["N", 0.3333, 0.5, 0.3058], ["N", 0.5, 0.8333, 0.3058], ["N", 0.5, 0.3333, 0.3058], ["N", 0.6667, 0.6667, 0.3058], ["N", 0.8333, 1.0, 0.3058], ["N", 0.6667, 0.1667, 0.3058], ["N", 0.8333, 0.5, 0.3058], ["N", 0.0, 0.8333, 0.3058], ["N", 1.0, 0.3333, 0.3058], ["H", 0.3333, 1.0, 0.2875], ["H", 0.1667, 0.1667, 0.2875], ["H", 0.3333, 0.5, 0.2875], ["H", 0.5, 0.8333, 0.2875], ["H", 0.6667, 0.6667, 0.2875], ["H", 0.6667, 0.1667, 0.2875], ["H", 0.8333, 0.5, 0.2875], ["H", 0.0, 0.8333, 0.2875], ["H", 1.0, 0.3333, 0.2875], ["Ga", 0.0041, 0.5053, 0.9987], ["Ga", 0.1764, 0.8334, 0.9995], ["Ga", 0.0105, 0.0019, 0.0086], ["Ga", 0.1649, 0.34, 0.996], ["Ga", 0.3499, 0.6757, 0.9995], ["Ga", 0.3398, 0.168, 0.0014], ["Ga", 0.496, 0.4941, 0.9963], ["Ga", 0.6646, 0.8291, 0.0069], ["Ga", 0.5016, 0.0088, 0.9977], ["Ga", 0.676, 0.3409, 0.9971], ["Ga", 0.8346, 0.67, 0.9988], ["Ga", 0.8277, 0.1541, 0.9995], ["N", 0.1751, 0.665, 0.0114], ["N", 0.3369, 0.0001, 0.0124], ["N", 0.1717, 0.1751, 0.0112], ["N", 0.3342, 0.4994, 0.0103], ["N", 0.5079, 0.8469, 0.0125], ["N", 0.5068, 0.3374, 0.0114], ["N", 0.663, 0.6613, 0.0113], ["N", 0.8373, 0.9944, 0.0129], ["N", 0.6696, 0.1689, 0.011], ["N", 0.8388, 0.5071, 0.011], ["N", 0.0052, 0.832, 0.012], ["N", 0.9954, 0.3291, 0.0099], ["Ga", 0.1674, 0.6655, 0.0461], ["Ga", 0.3342, 0.9996, 0.0467], ["Ga", 0.1712, 0.1721, 0.0472], ["Ga", 0.3338, 0.4997, 0.0454], ["Ga", 0.4981, 0.8353, 0.0474], ["Ga", 0.5027, 0.3352, 0.0459], ["Ga", 0.6655, 0.6625, 0.0468], ["Ga", 0.8331, 0.0013, 0.0485], ["Ga", 0.666, 0.1673, 0.0457], ["Ga", 0.8336, 0.4994, 0.0458], ["Ga", 0.0006, 0.8296, 0.0474], ["Ga", 0.0001, 0.3335, 0.0454], ["N", 0.0, 0.5, 0.0581], ["N", 0.1667, 0.8333, 0.0581], ["N", 0.0, 0.0, 0.0581], ["N", 0.1667, 0.3333, 0.0581], ["N", 0.3333, 0.6667, 0.0581], ["N", 0.3333, 0.1667, 0.0581], ["N", 0.5, 0.5, 0.0581], ["N", 0.6667, 0.8333, 0.0581], ["N", 0.5, 0.0, 0.0581], ["N", 0.6667, 0.3333, 0.0581], ["N", 0.8333, 0.6667, 0.0581], ["N", 0.8333, 0.1667, 0.0581], ["Ga", 0.0, 0.5, 0.0933], ["Ga", 0.1667, 0.8333, 0.0933], ["Ga", 0.0, 0.0, 0.0933], ["Ga", 0.1667, 0.3333, 0.0933], ["Ga", 0.3333, 0.6667, 0.0933], ["Ga", 0.3333, 0.1667, 0.0933], ["Ga", 0.5, 0.5, 0.0933], ["Ga", 0.6667, 0.8333, 0.0933], ["Ga", 0.5, 0.0, 0.0933], ["Ga", 0.6667, 0.3333, 0.0933], ["Ga", 0.8333, 0.6667, 0.0933], ["Ga", 0.8333, 0.1667, 0.0933], ["N", 0.1667, 0.6667, 0.1048], ["N", 0.3333, 1.0, 0.1048], ["N", 0.1667, 0.1667, 0.1048], ["N", 0.3333, 0.5, 0.1048], ["N", 0.5, 0.8333, 0.1048], ["N", 0.5, 0.3333, 0.1048], ["N", 0.6667, 0.6667, 0.1048], ["N", 0.8333, 1.0, 0.1048], ["N", 0.6667, 0.1667, 0.1048], ["N", 0.8333, 0.5, 0.1048], ["N", 0.0, 0.8333, 0.1048], ["N", 1.0, 0.3333, 0.1048], ["Ga", 0.1667, 0.6667, 0.1399], ["Ga", 0.3333, 1.0, 0.1399], ["Ga", 0.1667, 0.1667, 0.1399], ["Ga", 0.3333, 0.5, 0.1399], ["Ga", 0.5, 0.8333, 0.1399], ["Ga", 0.5, 0.3333, 0.1399], ["Ga", 0.6667, 0.6667, 0.1399], ["Ga", 0.8333, 1.0, 0.1399], ["Ga", 0.6667, 0.1667, 0.1399], ["Ga", 0.8333, 0.5, 0.1399], ["Ga", 0.0, 0.8333, 0.1399], ["Ga", 1.0, 0.3333, 0.1399], ["N", 0.0, 0.5, 0.1514], ["N", 0.1667, 0.8333, 0.1514], ["N", 0.0, 0.0, 0.1514], ["N", 0.1667, 0.3333, 0.1514], ["N", 0.3333, 0.6667, 0.1514], ["N", 0.3333, 0.1667, 0.1514], ["N", 0.5, 0.5, 0.1514], ["N", 0.6667, 0.8333, 0.1514], ["N", 0.5, 0.0, 0.1514], ["N", 0.6667, 0.3333, 0.1514], ["N", 0.8333, 0.6667, 0.1514], ["N", 0.8333, 0.1667, 0.1514], ["Ga", 0.0, 0.5, 0.1866], ["Ga", 0.1667, 0.8333, 0.1866], ["Ga", 0.0, 0.0, 0.1866], ["Ga", 0.1667, 0.3333, 0.1866], ["Ga", 0.3333, 0.6667, 0.1866], ["Ga", 0.3333, 0.1667, 0.1866], ["Ga", 0.5, 0.5, 0.1866], ["Ga", 0.6667, 0.8333, 0.1866], ["Ga", 0.5, 0.0, 0.1866], ["Ga", 0.6667, 0.3333, 0.1866], ["Ga", 0.8333, 0.6667, 0.1866], ["Ga", 0.8333, 0.1667, 0.1866], ["N", 0.1667, 0.6667, 0.1981], ["N", 0.3333, 1.0, 0.1981], ["N", 0.1667, 0.1667, 0.1981], ["N", 0.3333, 0.5, 0.1981], ["N", 0.5, 0.8333, 0.1981], ["N", 0.5, 0.3333, 0.1981], ["N", 0.6667, 0.6667, 0.1981], ["N", 0.8333, 1.0, 0.1981], ["N", 0.6667, 0.1667, 0.1981], ["N", 0.8333, 0.5, 0.1981], ["N", 0.0, 0.8333, 0.1981], ["N", 1.0, 0.3333, 0.1981], ["H", 0.3333, 1.0, 0.2164], ["H", 0.1667, 0.1667, 0.2164], ["H", 0.3333, 0.5, 0.2164], ["H", 0.5, 0.8333, 0.2164], ["H", 0.6667, 0.6667, 0.2164], ["H", 0.6667, 0.1667, 0.2164], ["H", 0.8333, 0.5, 0.2164], ["H", 0.0, 0.8333, 0.2164], ["H", 1.0, 0.3333, 0.2164], ["Ca", 0.0024, 0.6998, 0.9448], ["Al", 0.0484, 0.8063, 0.8457], ["N", 0.908, 0.6156, 0.6407], ["Ca", 0.0775, 0.623, 0.5505], ["O", 0.8234, 0.3723, 0.7906], ["O", 0.7093, 0.2586, 0.6358], ["O", 0.9382, 0.8373, 0.5966], ["O", 0.0685, 0.2881, 0.6861], ["Ca", 0.865, 0.3004, 0.9519], ["O", 0.0049, 0.6266, 0.8503], ["Ca", 0.2264, 0.2132, 0.7535], ["Ca", 0.2401, 0.9526, 0.7154], ["O", 0.9539, 0.7152, 0.7761], ["Ca", 0.0137, 0.8995, 0.7996], ["Ca", 0.0046, 0.1083, 0.6554], ["O", 0.307, 0.5504, 0.6286], ["Ca", 0.8831, 0.5186, 0.708], ["O", 0.8312, 0.7059, 0.967], ["O", 0.1759, 0.3351, 0.5369], ["Ca", 0.3382, 0.1299, 0.8186], ["O", 0.8432, 0.0004, 0.6207], ["Al", 0.2917, 0.2102, 0.6112], ["O", 0.0144, 0.4676, 0.7303], ["O", 0.2072, 0.0985, 0.7868], ["O", 0.8877, 0.8724, 0.6705], ["O", 0.6711, 0.4885, 0.5918], ["O", 0.1802, 0.914, 0.825], ["Ca", 0.589, 0.9122, 0.6175], ["O", 0.5086, 0.1383, 0.7954], ["O", 0.6864, 0.4029, 0.8376], ["O", 0.1573, 0.3453, 0.9631], ["Ca", 0.5105, 0.9139, 0.7234], ["O", 0.7905, 0.3166, 0.6882], ["O", 0.0233, 0.1236, 0.7287], ["Ca", 0.5568, 0.2393, 0.7123], ["Ca", 0.5086, 0.5412, 0.6084], ["O", 0.125, 0.6284, 0.6792], ["Ca", 0.6708, 0.439, 0.6504], ["Ca", 0.1899, 0.9072, 0.6118], ["N", 0.8972, 0.6721, 0.5394], ["O", 0.6049, 0.6115, 0.6452], ["O", 0.4996, 0.3578, 0.6822], ["Ca", 0.6788, 0.5265, 0.9426], ["O", 0.6813, 0.4529, 0.7332], ["Ca", 0.6981, 0.2312, 0.5485], ["O", 0.5041, 0.723, 0.5868], ["O", 0.714, 0.8115, 0.5387], ["Ca", 0.2925, 0.6959, 0.5996], ["O", 0.1255, 0.4707, 0.5855], ["Ca", 0.8887, 0.2397, 0.7199], ["Ca", 0.3522, 0.7526, 0.6608], ["O", 0.0552, 0.9309, 0.9323], ["Ca", 0.3466, 0.1481, 0.6649], ["O", 0.3112, 0.6951, 0.5388], ["Ca", 0.9069, 0.8536, 0.9025], ["O", 0.3567, 0.8676, 0.6266], ["Ca", 0.6962, 0.2411, 0.819], ["Ca", 0.6467, 0.7641, 0.6777], ["N", 0.6849, 0.3383, 0.9635], ["Ca", 0.7846, 0.5685, 0.8634], ["Ca", 0.6804, 0.6037, 0.5564], ["Al", 0.9899, 0.0156, 0.6044], ["O", 0.4271, 0.0252, 0.6895], ["O", 0.491, 0.4776, 0.9638], ["Al", 0.178, 0.4093, 0.6111], ["O", 0.5058, 0.0313, 0.5361], ["O", 0.5035, 0.0308, 0.964], ["O", 0.198, 0.7244, 0.9217], ["Ca", 0.0336, 0.7651, 0.6697], ["Ca", 0.9538, 0.8914, 0.5547], ["O", 0.6617, 0.1274, 0.7334], ["Ca", 0.8974, 0.938, 0.9549], ["Ca", 0.3146, 0.2956, 0.9454], ["O", 0.4357, 0.2998, 0.6311], ["O", 0.1663, 0.0882, 0.6903], ["O", 0.8042, 0.1164, 0.5361], ["Ca", 0.9708, 0.4332, 0.6572], ["O", 0.6924, 0.752, 0.7196], ["N", 0.1781, 0.0094, 0.5295], ["Ca", 0.6659, 0.2806, 0.7635], ["Ca", 0.9879, 0.2684, 0.5582], ["O", 0.4474, 0.2025, 0.927], ["O", 0.8518, 0.6187, 0.9068], ["Ca", 0.0745, 0.6855, 0.8896], ["Al", 0.5136, 0.1945, 0.9551], ["Ca", 0.8801, 0.5644, 0.812], ["O", 0.7453, 0.8703, 0.9271], ["O", 0.477, 0.4614, 0.5391], ["Ca", 0.8379, 0.2019, 0.612], ["O", 0.8059, 0.0898, 0.968], ["O", 0.2853, 0.3501, 0.5957], ["Ca", 0.5889, 0.8955, 0.9481], ["O", 0.5959, 0.9071, 0.6588], ["O", 0.183, 0.8194, 0.968], ["Ca", 0.3869, 0.4616, 0.6593], ["O", 0.2817, 0.3639, 0.721], ["Ca", 0.9051, 0.6137, 0.5992], ["N", 0.1394, 0.0759, 0.627], ["O", 0.3372, 0.124, 0.5879], ["Ca", 0.1976, 0.5146, 0.7054], ["O", 0.0056, 0.5106, 0.9656], ["O", 0.0628, 0.8672, 0.8748], ["O", 0.1611, 0.7734, 0.5808], ["Ca", 0.3402, 0.0026, 0.7706], ["Ca", 0.2526, 0.2152, 0.5579], ["Ca", 0.797, 0.6717, 0.7467], ["Ca", 0.271, 0.962, 0.9365], ["Ca", 0.5105, 0.5041, 0.7132], ["O", 0.0423, 0.3103, 0.631], ["Ca", 0.8188, 0.7769, 0.6339], ["Ca", 0.9218, 0.9113, 0.7097], ["O", 0.9938, 0.7567, 0.7194], ["Ca", 0.3389, 0.5354, 0.5571], ["Ca", 0.5744, 0.2462, 0.6031], ["Ca", 0.638, 0.1178, 0.6677], ["Ca", 0.222, 0.599, 0.9499], ["Al", 0.1463, 0.2193, 0.7055], ["O", 0.0303, 0.1031, 0.5765], ["O", 0.8874, 0.7617, 0.8308], ["N", 0.6645, 0.1161, 0.5842], ["O", 0.3671, 0.1374, 0.7393], ["Ca", 0.0858, 0.6612, 0.7521], ["O", 0.4148, 0.6189, 0.6874], ["O", 0.3059, 0.8335, 0.7423], ["O", 0.9312, 0.4126, 0.5361], ["Ca", 0.6189, 0.9245, 0.5574], ["O", 0.4199, 0.716, 0.9689], ["O", 0.3481, 0.1577, 0.9692], ["Ca", 0.3212, 0.9602, 0.5586]]}, "structure_after_r2scan": {"lattice_angstrom": [[9.567, 5.524, 0.0], [-9.567, 5.524, 0.0], [0.0, 0.0, 55.682]], "sites_fractional": [["Ga", 0.9833, 0.4824, 0.5044], ["Ga", 0.1618, 0.8472, 0.5045], ["Ga", 0.0167, 0.0037, 0.5017], ["Ga", 0.1684, 0.3393, 0.5034], ["Ga", 0.3274, 0.675, 0.5058], ["Ga", 0.3149, 0.1433, 0.5038], ["Ga", 0.4928, 0.4936, 0.5061], ["Ga", 0.6764, 0.8262, 0.5062], ["Ga", 0.5002, 0.9992, 0.5033], ["Ga", 0.6624, 0.332, 0.4955], ["Ga", 0.8403, 0.6639, 0.5075], ["Ga", 0.834, 0.1581, 0.5042], ["N", 0.1538, 0.6656, 0.4946], ["N", 0.335, 0.9934, 0.4904], ["N", 0.1707, 0.1758, 0.4907], ["N", 0.3346, 0.5086, 0.4932], ["N", 0.5064, 0.833, 0.494], ["N", 0.4876, 0.3218, 0.4937], ["N", 0.6656, 0.6553, 0.4939], ["N", 0.8397, 0.9946, 0.4929], ["N", 0.6692, 0.166, 0.4917], ["N", 0.8298, 0.4981, 0.4911], ["N", 0.9948, 0.8302, 0.491], ["N", 0.9973, 0.3266, 0.4918], ["Ga", 0.1649, 0.6672, 0.4586], ["Ga", 0.3333, 0.9986, 0.4565], ["Ga", 0.1667, 0.1683, 0.4564], ["Ga", 0.3338, 0.5021, 0.4581], ["Ga", 0.5011, 0.8322, 0.4584], ["Ga", 0.4951, 0.3323, 0.4571], ["Ga", 0.6673, 0.6653, 0.4587], ["Ga", 0.8339, 0.9984, 0.4577], ["Ga", 0.6672, 0.1641, 0.4564], ["Ga", 0.8361, 0.5035, 0.4565], ["Ga", 0.999, 0.8321, 0.4568], ["Ga", 0.9998, 0.3325, 0.4573], ["N", 0.0, 0.5, 0.4458], ["N", 0.1667, 0.8333, 0.4458], ["N", 0.0, 0.0, 0.4458], ["N", 0.1667, 0.3333, 0.4458], ["N", 0.3333, 0.6667, 0.4458], ["N", 0.3333, 0.1667, 0.4458], ["N", 0.5, 0.5, 0.4458], ["N", 0.6667, 0.8333, 0.4458], ["N", 0.5, 0.0, 0.4458], ["N", 0.6667, 0.3333, 0.4458], ["N", 0.8333, 0.6667, 0.4458], ["N", 0.8333, 0.1667, 0.4458], ["Ga", 0.0, 0.5, 0.4106], ["Ga", 0.1667, 0.8333, 0.4106], ["Ga", 0.0, 0.0, 0.4106], ["Ga", 0.1667, 0.3333, 0.4106], ["Ga", 0.3333, 0.6667, 0.4106], ["Ga", 0.3333, 0.1667, 0.4106], ["Ga", 0.5, 0.5, 0.4106], ["Ga", 0.6667, 0.8333, 0.4106], ["Ga", 0.5, 0.0, 0.4106], ["Ga", 0.6667, 0.3333, 0.4106], ["Ga", 0.8333, 0.6667, 0.4106], ["Ga", 0.8333, 0.1667, 0.4106], ["N", 0.1667, 0.6667, 0.3991], ["N", 0.3333, 1.0, 0.3991], ["N", 0.1667, 0.1667, 0.3991], ["N", 0.3333, 0.5, 0.3991], ["N", 0.5, 0.8333, 0.3991], ["N", 0.5, 0.3333, 0.3991], ["N", 0.6667, 0.6667, 0.3991], ["N", 0.8333, 1.0, 0.3991], ["N", 0.6667, 0.1667, 0.3991], ["N", 0.8333, 0.5, 0.3991], ["N", 0.0, 0.8333, 0.3991], ["N", 1.0, 0.3333, 0.3991], ["Ga", 0.1667, 0.6667, 0.364], ["Ga", 0.3333, 1.0, 0.364], ["Ga", 0.1667, 0.1667, 0.364], ["Ga", 0.3333, 0.5, 0.364], ["Ga", 0.5, 0.8333, 0.364], ["Ga", 0.5, 0.3333, 0.364], ["Ga", 0.6667, 0.6667, 0.364], ["Ga", 0.8333, 1.0, 0.364], ["Ga", 0.6667, 0.1667, 0.364], ["Ga", 0.8333, 0.5, 0.364], ["Ga", 0.0, 0.8333, 0.364], ["Ga", 1.0, 0.3333, 0.364], ["N", 0.0, 0.5, 0.3525], ["N", 0.1667, 0.8333, 0.3525], ["N", 0.0, 0.0, 0.3525], ["N", 0.1667, 0.3333, 0.3525], ["N", 0.3333, 0.6667, 0.3525], ["N", 0.3333, 0.1667, 0.3525], ["N", 0.5, 0.5, 0.3525], ["N", 0.6667, 0.8333, 0.3525], ["N", 0.5, 0.0, 0.3525], ["N", 0.6667, 0.3333, 0.3525], ["N", 0.8333, 0.6667, 0.3525], ["N", 0.8333, 0.1667, 0.3525], ["Ga", 0.0, 0.5, 0.3173], ["Ga", 0.1667, 0.8333, 0.3173], ["Ga", 0.0, 0.0, 0.3173], ["Ga", 0.1667, 0.3333, 0.3173], ["Ga", 0.3333, 0.6667, 0.3173], ["Ga", 0.3333, 0.1667, 0.3173], ["Ga", 0.5, 0.5, 0.3173], ["Ga", 0.6667, 0.8333, 0.3173], ["Ga", 0.5, 0.0, 0.3173], ["Ga", 0.6667, 0.3333, 0.3173], ["Ga", 0.8333, 0.6667, 0.3173], ["Ga", 0.8333, 0.1667, 0.3173], ["N", 0.1667, 0.6667, 0.3058], ["N", 0.3333, 1.0, 0.3058], ["N", 0.1667, 0.1667, 0.3058], ["N", 0.3333, 0.5, 0.3058], ["N", 0.5, 0.8333, 0.3058], ["N", 0.5, 0.3333, 0.3058], ["N", 0.6667, 0.6667, 0.3058], ["N", 0.8333, 1.0, 0.3058], ["N", 0.6667, 0.1667, 0.3058], ["N", 0.8333, 0.5, 0.3058], ["N", 0.0, 0.8333, 0.3058], ["N", 1.0, 0.3333, 0.3058], ["H", 0.3333, 1.0, 0.2875], ["H", 0.1667, 0.1667, 0.2875], ["H", 0.3333, 0.5, 0.2875], ["H", 0.5, 0.8333, 0.2875], ["H", 0.6667, 0.6667, 0.2875], ["H", 0.6667, 0.1667, 0.2875], ["H", 0.8333, 0.5, 0.2875], ["H", 0.0, 0.8333, 0.2875], ["H", 1.0, 0.3333, 0.2875], ["Ga", 0.0038, 0.5049, 0.9982], ["Ga", 0.1719, 0.8332, 0.9992], ["Ga", 0.0073, 0.9995, 0.0088], ["Ga", 0.1565, 0.3269, 0.9969], ["Ga", 0.348, 0.6734, 0.9984], ["Ga", 0.3367, 0.1673, 0.0019], ["Ga", 0.4929, 0.4933, 0.9969], ["Ga", 0.6654, 0.8301, 0.0065], ["Ga", 0.5, 0.0095, 0.9981], ["Ga", 0.674, 0.3416, 0.9981], ["Ga", 0.8307, 0.6685, 0.9983], ["Ga", 0.8254, 0.1604, 0.0009], ["N", 0.1749, 0.6668, 0.0106], ["N", 0.3335, 0.9984, 0.0122], ["N", 0.1698, 0.1705, 0.0124], ["N", 0.328, 0.4957, 0.0097], ["N", 0.5062, 0.845, 0.0119], ["N", 0.5041, 0.337, 0.0117], ["N", 0.6602, 0.6608, 0.0114], ["N", 0.8366, 0.9971, 0.0127], ["N", 0.6649, 0.1695, 0.0118], ["N", 0.8393, 0.508, 0.0109], ["N", 0.0015, 0.8297, 0.0118], ["N", 0.9947, 0.3308, 0.0106], ["Ga", 0.1676, 0.6657, 0.0456], ["Ga", 0.3337, 0.9993, 0.0466], ["Ga", 0.1706, 0.1712, 0.0476], ["Ga", 0.3327, 0.4992, 0.0451], ["Ga", 0.4979, 0.8351, 0.047], ["Ga", 0.5022, 0.3351, 0.0461], ["Ga", 0.6653, 0.6626, 0.0467], ["Ga", 0.8329, 0.0012, 0.0484], ["Ga", 0.665, 0.1673, 0.0462], ["Ga", 0.834, 0.4999, 0.0457], ["Ga", 0.0002, 0.8289, 0.0472], ["Ga", 0.0002, 0.3343, 0.0457], ["N", 0.0, 0.5, 0.0581], ["N", 0.1667, 0.8333, 0.0581], ["N", 0.0, 0.0, 0.0581], ["N", 0.1667, 0.3333, 0.0581], ["N", 0.3333, 0.6667, 0.0581], ["N", 0.3333, 0.1667, 0.0581], ["N", 0.5, 0.5, 0.0581], ["N", 0.6667, 0.8333, 0.0581], ["N", 0.5, 0.0, 0.0581], ["N", 0.6667, 0.3333, 0.0581], ["N", 0.8333, 0.6667, 0.0581], ["N", 0.8333, 0.1667, 0.0581], ["Ga", 0.0, 0.5, 0.0933], ["Ga", 0.1667, 0.8333, 0.0933], ["Ga", 0.0, 0.0, 0.0933], ["Ga", 0.1667, 0.3333, 0.0933], ["Ga", 0.3333, 0.6667, 0.0933], ["Ga", 0.3333, 0.1667, 0.0933], ["Ga", 0.5, 0.5, 0.0933], ["Ga", 0.6667, 0.8333, 0.0933], ["Ga", 0.5, 0.0, 0.0933], ["Ga", 0.6667, 0.3333, 0.0933], ["Ga", 0.8333, 0.6667, 0.0933], ["Ga", 0.8333, 0.1667, 0.0933], ["N", 0.1667, 0.6667, 0.1048], ["N", 0.3333, 1.0, 0.1048], ["N", 0.1667, 0.1667, 0.1048], ["N", 0.3333, 0.5, 0.1048], ["N", 0.5, 0.8333, 0.1048], ["N", 0.5, 0.3333, 0.1048], ["N", 0.6667, 0.6667, 0.1048], ["N", 0.8333, 1.0, 0.1048], ["N", 0.6667, 0.1667, 0.1048], ["N", 0.8333, 0.5, 0.1048], ["N", 0.0, 0.8333, 0.1048], ["N", 1.0, 0.3333, 0.1048], ["Ga", 0.1667, 0.6667, 0.1399], ["Ga", 0.3333, 1.0, 0.1399], ["Ga", 0.1667, 0.1667, 0.1399], ["Ga", 0.3333, 0.5, 0.1399], ["Ga", 0.5, 0.8333, 0.1399], ["Ga", 0.5, 0.3333, 0.1399], ["Ga", 0.6667, 0.6667, 0.1399], ["Ga", 0.8333, 1.0, 0.1399], ["Ga", 0.6667, 0.1667, 0.1399], ["Ga", 0.8333, 0.5, 0.1399], ["Ga", 0.0, 0.8333, 0.1399], ["Ga", 1.0, 0.3333, 0.1399], ["N", 0.0, 0.5, 0.1514], ["N", 0.1667, 0.8333, 0.1514], ["N", 0.0, 0.0, 0.1514], ["N", 0.1667, 0.3333, 0.1514], ["N", 0.3333, 0.6667, 0.1514], ["N", 0.3333, 0.1667, 0.1514], ["N", 0.5, 0.5, 0.1514], ["N", 0.6667, 0.8333, 0.1514], ["N", 0.5, 0.0, 0.1514], ["N", 0.6667, 0.3333, 0.1514], ["N", 0.8333, 0.6667, 0.1514], ["N", 0.8333, 0.1667, 0.1514], ["Ga", 0.0, 0.5, 0.1866], ["Ga", 0.1667, 0.8333, 0.1866], ["Ga", 0.0, 0.0, 0.1866], ["Ga", 0.1667, 0.3333, 0.1866], ["Ga", 0.3333, 0.6667, 0.1866], ["Ga", 0.3333, 0.1667, 0.1866], ["Ga", 0.5, 0.5, 0.1866], ["Ga", 0.6667, 0.8333, 0.1866], ["Ga", 0.5, 0.0, 0.1866], ["Ga", 0.6667, 0.3333, 0.1866], ["Ga", 0.8333, 0.6667, 0.1866], ["Ga", 0.8333, 0.1667, 0.1866], ["N", 0.1667, 0.6667, 0.1981], ["N", 0.3333, 1.0, 0.1981], ["N", 0.1667, 0.1667, 0.1981], ["N", 0.3333, 0.5, 0.1981], ["N", 0.5, 0.8333, 0.1981], ["N", 0.5, 0.3333, 0.1981], ["N", 0.6667, 0.6667, 0.1981], ["N", 0.8333, 1.0, 0.1981], ["N", 0.6667, 0.1667, 0.1981], ["N", 0.8333, 0.5, 0.1981], ["N", 0.0, 0.8333, 0.1981], ["N", 1.0, 0.3333, 0.1981], ["H", 0.3333, 1.0, 0.2164], ["H", 0.1667, 0.1667, 0.2164], ["H", 0.3333, 0.5, 0.2164], ["H", 0.5, 0.8333, 0.2164], ["H", 0.6667, 0.6667, 0.2164], ["H", 0.6667, 0.1667, 0.2164], ["H", 0.8333, 0.5, 0.2164], ["H", 0.0, 0.8333, 0.2164], ["H", 1.0, 0.3333, 0.2164], ["Ca", 0.9853, 0.7363, 0.9414], ["Al", 0.0366, 0.8787, 0.843], ["N", 0.894, 0.6455, 0.6429], ["Ca", 0.0698, 0.6256, 0.5521], ["O", 0.8663, 0.4637, 0.7874], ["O", 0.7221, 0.3112, 0.6331], ["O", 0.9347, 0.8538, 0.5968], ["O", 0.0507, 0.3817, 0.6872], ["Ca", 0.8539, 0.3032, 0.9512], ["O", 0.9959, 0.6973, 0.8475], ["Ca", 0.2122, 0.2317, 0.7463], ["Ca", 0.2188, 0.9236, 0.7126], ["O", 0.9461, 0.766, 0.773], ["Ca", 0.0379, 0.9638, 0.7945], ["Ca", 0.9829, 0.1358, 0.6518], ["O", 0.2912, 0.5594, 0.6267], ["Ca", 0.8613, 0.5691, 0.7056], ["O", 0.8156, 0.6979, 0.9667], ["O", 0.1746, 0.3455, 0.5363], ["Ca", 0.3612, 0.1845, 0.812], ["O", 0.8327, 0.0233, 0.6168], ["Al", 0.2819, 0.2323, 0.61], ["O", 0.961, 0.4999, 0.7318], ["O", 0.2368, 0.1437, 0.7799], ["O", 0.8692, 0.9117, 0.6679], ["O", 0.6644, 0.5204, 0.5939], ["O", 0.1836, 0.9896, 0.8251], ["Ca", 0.5774, 0.9386, 0.6157], ["O", 0.5452, 0.2138, 0.7891], ["O", 0.6935, 0.4611, 0.8339], ["O", 0.1155, 0.2667, 0.9655], ["Ca", 0.5316, 0.9162, 0.7263], ["O", 0.7541, 0.3559, 0.6866], ["O", 0.0003, 0.1852, 0.7255], ["Ca", 0.5257, 0.2641, 0.709], ["Ca", 0.4899, 0.5599, 0.6092], ["O", 0.1445, 0.7296, 0.6852], ["Ca", 0.6511, 0.4742, 0.6507], ["Ca", 0.1826, 0.9297, 0.6113], ["N", 0.8891, 0.6732, 0.5398], ["O", 0.5862, 0.6498, 0.6454], ["O", 0.4776, 0.4053, 0.682], ["Ca", 0.6638, 0.5167, 0.9436], ["O", 0.6669, 0.5076, 0.7315], ["Ca", 0.6913, 0.236, 0.5471], ["O", 0.4904, 0.7401, 0.5865], ["O", 0.7047, 0.8153, 0.5387], ["Ca", 0.2805, 0.7104, 0.6004], ["O", 0.0995, 0.4801, 0.5852], ["Ca", 0.8586, 0.2833, 0.7162], ["Ca", 0.3562, 0.8431, 0.6642], ["O", 0.0585, 0.9644, 0.9317], ["Ca", 0.3136, 0.1949, 0.6642], ["O", 0.3021, 0.6951, 0.5382], ["Ca", 0.8977, 0.8997, 0.9027], ["O", 0.3497, 0.889, 0.6252], ["Ca", 0.7248, 0.3142, 0.8139], ["Ca", 0.6373, 0.8133, 0.6759], ["N", 0.6809, 0.3423, 0.9645], ["Ca", 0.7821, 0.6042, 0.8638], ["Ca", 0.6753, 0.6145, 0.5566], ["Al", 0.9819, 0.033, 0.6024], ["O", 0.395, 0.0607, 0.681], ["O", 0.4794, 0.4754, 0.9644], ["Al", 0.1596, 0.4215, 0.6101], ["O", 0.502, 0.0335, 0.5353], ["O", 0.4944, 0.034, 0.9643], ["O", 0.191, 0.7707, 0.9187], ["Ca", 0.0166, 0.8166, 0.6691], ["Ca", 0.9636, 0.8935, 0.5552], ["O", 0.626, 0.1546, 0.7334], ["Ca", 0.9403, 0.0355, 0.9537], ["Ca", 0.3066, 0.2973, 0.9457], ["O", 0.4266, 0.3263, 0.6296], ["O", 0.1294, 0.1699, 0.6842], ["O", 0.8012, 0.1229, 0.5362], ["Ca", 0.9427, 0.4552, 0.6562], ["O", 0.6817, 0.8284, 0.7201], ["N", 0.1805, 0.0127, 0.5293], ["Ca", 0.7089, 0.3639, 0.7587], ["Ca", 0.9865, 0.278, 0.5571], ["O", 0.4524, 0.2214, 0.9281], ["O", 0.8497, 0.6622, 0.9047], ["Ca", 0.0799, 0.7598, 0.886], ["Al", 0.51, 0.2005, 0.9562], ["Ca", 0.865, 0.6372, 0.8103], ["O", 0.7759, 0.9632, 0.9261], ["O", 0.473, 0.4645, 0.5392], ["Ca", 0.8288, 0.2299, 0.609], ["O", 0.7895, 0.1012, 0.9697], ["O", 0.2686, 0.3661, 0.5936], ["Ca", 0.5986, 0.9174, 0.9493], ["O", 0.6008, 0.9652, 0.6575], ["O", 0.1676, 0.8228, 0.9671], ["Ca", 0.3663, 0.5174, 0.6613], ["O", 0.2662, 0.4186, 0.7201], ["Ca", 0.8955, 0.6289, 0.6017], ["N", 0.1276, 0.0997, 0.6257], ["O", 0.3311, 0.145, 0.5878], ["Ca", 0.1919, 0.5936, 0.7088], ["O", 0.0113, 0.505, 0.9651], ["O", 0.0366, 0.9248, 0.8728], ["O", 0.1558, 0.7925, 0.5804], ["Ca", 0.3921, 0.067, 0.761], ["Ca", 0.2484, 0.223, 0.5565], ["Ca", 0.7983, 0.7366, 0.7431], ["Ca", 0.2682, 0.9842, 0.9368], ["Ca", 0.4943, 0.5491, 0.7129], ["O", 0.0234, 0.3327, 0.6306], ["Ca", 0.8006, 0.801, 0.632], ["Ca", 0.9194, 0.9794, 0.706], ["O", 0.967, 0.8099, 0.7136], ["Ca", 0.3361, 0.5436, 0.5574], ["Ca", 0.5681, 0.2785, 0.6022], ["Ca", 0.6146, 0.1642, 0.6633], ["Ca", 0.2156, 0.6651, 0.9496], ["Al", 0.1216, 0.2936, 0.7029], ["O", 0.0269, 0.1105, 0.5739], ["O", 0.8923, 0.8426, 0.8245], ["N", 0.6397, 0.1283, 0.5839], ["O", 0.3273, 0.1406, 0.73], ["Ca", 0.0529, 0.6519, 0.761], ["O", 0.4101, 0.6858, 0.6893], ["O", 0.304, 0.8344, 0.7406], ["O", 0.9279, 0.418, 0.5355], ["Ca", 0.6164, 0.9323, 0.5574], ["O", 0.4127, 0.7209, 0.9674], ["O", 0.3433, 0.1612, 0.9696], ["Ca", 0.3329, 0.979, 0.5607]]}, "definitions": "The barrier for holes is the channel's valence edge less the insulator's, and that for electrons is the insulator's conduction edge less the channel's. By our own rule, the glass's valence edge passes over one filled level for every 20 anions, which in oxides usually puts it 0.2 to 0.7 eV under the highest, and with nitrogen can put it further. Its conduction edge passes over up to as many empty levels that are spread over fewer than ten atoms.", "run_times": ["r²SCAN and HSE06 on the channel's crystal (4 atoms): 11 s on 16 vCPUs (Intel Xeon).", "melt, quench and vibrations of the glass with PET-MAD, 6 runs (116 atoms): 1,103 to 1,540 s each on 4 vCPUs (AMD EPYC, Intel Xeon).", "r²SCAN relaxation of the glass in the DFT code, 6 runs (116 atoms): 385 to 1,664 s each on 16 vCPUs (Intel Xeon).", "levels of the glass in the DFT code, once with HSE06 and twice with dielectric-dependent PBE0, 6 runs (116 atoms): 487 to 954 s each on 16 vCPUs (Intel Xeon).", "melt and quench of the insulator on the channel with PET-MAD, 10 runs (297 atoms): 513 to 1,358 s each on 16 vCPUs (AMD EPYC, Intel Xeon).", "r²SCAN relaxation of the stack in the DFT code, 10 runs (387 atoms): 1,039 to 2,640 s each on 16 vCPUs (Intel Xeon)."]}